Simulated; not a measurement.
{"formula": "Ni3Ir2", "space_group": "R-3m", "property": "Mössbauer parameters", "of": {"nucleus": "193Ir"}, "method": {"name": "r²SCAN", "program": "dft", "known_error": "These runs use the DFT code's usual PAW data, as the ground state did."}, "notes": ["The hyperfine field rests on the calculated magnetic order, leaves out its orbital and dipolar parts, which can be as large, and isn't given as a value. It has hardly been tested at this nucleus, and may be several times off.", "Spin–orbit coupling is left out, which can move the gradients at and beside Ir. In our tests it moved some heavy elements' by next to nothing, and Bi's in Bi₂Se₃ by over half.", "The gradients are those of the magnetic state, whose order, uneven filling of the orbitals or slight distortion can give a site a gradient or an asymmetry that the structure's symmetry forbids.", "The remaining notes are on the crystal's structure and ground state.", "r²SCAN can give a metal moments that are too large, or that the real one lacks, and can choose the wrong order."], "structure": {"cell": {"a": 2.631, "c": 31.076}, "sites": [["Ni", "3a", 0, 0, 0], ["Ni", "6c", 0, 0, 0.1979], ["Ir", "6c", 0, 0, 0.4011]], "relaxed_in": "r²SCAN", "starting_structure": "a calculated one from the Alexandria database"}, "values": {"sites": {"Ir": {"isomer_shift_mm_per_s": 0.77, "quadrupole_splitting_mm_per_s": 0.96, "Vzz_1e21_V_per_m2": 6.24, "asymmetry": 0, "Vzz_axis": "along c", "contact_hyperfine_field_T": null}}}, "ground_state": {"method": "r²SCAN", "program": "dft", "energy_above_hull_meV_per_atom": 58, "magnetic_order": "ferromagnetic"}, "notes_on_the_results": {"notes": ["The parameters are for atoms at rest. Velocities are for the γ ray of 73 keV. The splitting has the sign of eQVzz, for the ground level's tabulated quadrupole moment Q of +751 mb (Stone, IAEA, INDC(NDS)-0833, 2021).", "At Ir, a coarser mesh of k-points changes the quadrupole splitting by 0.06 mm/s.", "At Ir the calculation gives a contact hyperfine field of −24.8 T, counted as positive along the crystal's net spin moment.", "By Löwdin's projections in the DFT code, Ir's d orbitals hold 7.98 electrons, and dxy + dx²−y² − (dxz + dyz)/2 − dz² is −0.23, with z along the axis of Vzz. These counts move charge from anions to cations, so they compare only between sites with like neighbours, and to about 0.03 electron. A positive imbalance makes Vzz more positive, but uneven p orbitals, which aren't counted, often outweigh it.", "The isomer shift is against Ir metal, from the density at the nucleus by a straight line that is fitted to the measured shifts of 7 sites. So few sites make the known error itself unsure, and five of them are complex ions, which we calculated in salts of our own choice."]}, "run_times": {"this_property": ["r²SCAN single point with electric field gradients (5 atoms, 8,192 k-points, spin-polarised): 61 s on 16 vCPUs (Intel Xeon).", "r²SCAN single point with electric field gradients on a coarser k-mesh as a check (5 atoms, 3,125 k-points, spin-polarised): 98 s on 4 vCPUs (Intel Xeon).", "r²SCAN single point (5 atoms, 1,600 k-points, spin-polarised): 61 s on 4 vCPUs (AMD EPYC).", "Together these used 27 vCPU-minutes."]}}